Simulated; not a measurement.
{"material": "amorphous SiO₂/largely crystalline HfO₂ with an oxide layer of 75% Ba and 25% Ti", "family": "dipole layers between amorphous silica and largely crystalline hafnia", "design": {"dopant": "Ba", "codopant": "Ti", "share": 25}, "added_cations_1e14_per_cm2": {"Ba": 5.44, "Ti": 1.81}, "method": "Learned potentials made this structure. NEP89 quenched the two films, and PET-MAD relaxed them, and then, with every mass set to 25 u, melted the middle of the stack at 5000 K, held it at 3200 K for 4.5 ps, cooled it to 1400 K in 9 ps and then to 100 K, and relaxed it. r²SCAN at 500 eV (PAW, Γ point, dipole correction) then relaxed it for up to 12 steps, towards 0.12 eV/Å. Atoms tagged 0 stayed where the potentials put them, and those tagged 2 moved as one body. The undoped stacks' and crystalline oxides' values were calculated beforehand in the DFT code, with the same PAW files. A threshold shift is the vacuum step of a blank, which is the same stack with a layer of HfO₂, less this stack's.", "check_against_measurements": "This method missed its check: for six elements, differences between mean shifts were 0.32 V off, where 0.25 was allowed and predicting no change gives 0.44. That supports a large change's direction, and not its size. The other quantities are unchecked. No measured shift was compared for Ba. Measured with Ti alone, in other stacks: about +0.25 V for 1 nm of its oxide (Maeng et al., Applied Physics Letters 96, 082905, 2010).", "limits": "There is no silicon channel, gate metal or fixed charge, and the layer was put at the interface by hand. The potentials have no explicit long-range electrostatics. PET-MAD's energies favour large dipoles more than r²SCAN's do, so it probably exaggerates differences between layers. The slab's free faces can set its gap. The melt's height is fixed by an assumed volume for each oxide, which the added thickness mostly repeats.", "note": "This is one small glass. Its step scatters from glass to glass by 0.6 to 1.2 V, depending on the layer, so only the mean of many is a prediction. A state's shares are as the DFT code divides it among the atoms, and another division would give other shares.", "zero_of_the_shifts": "The blank only adds HfO₂ to HfO₂, which should shift nothing, yet its vacuum step lies 0.26 ± 0.05 V from that of the stack with no layer, for an unknown cause. So the zero of these shifts is unsure by about that much, and those from the blank were mostly more negative than the measured ones.", "threshold_shift_of_all_cells_V": {"mean": -1.033, "standard_error": 0.081, "cells": 127, "mean_from_the_stack_with_no_layer": -0.768}, "r2SCAN": {"vacuum_step_hafnia_less_silica_eV": -0.424, "slab_gap_eV": 3.109, "highest_filled_state_shares": {"O": 0.94, "Si": 0.02, "Hf": 0.01, "Ba": 0.03, "Ti": 0.0}, "lowest_empty_state_shares": {"O": 0.22, "Si": 0.02, "Hf": 0.0, "Ba": 0.0, "Ti": 0.75}, "threshold_shift_V": -1.076, "largest_force_left_eV_per_angstrom": 0.095, "dopants": {"Ba": {"effective_coordination_number": 5.7, "oxygen_bond_angstrom": 2.691, "share_of_its_oxygens_on_Si": 0.64, "share_of_its_oxygens_on_Hf": 0.44}, "Ti": {"effective_coordination_number": 4.03, "oxygen_bond_angstrom": 1.841, "share_of_its_oxygens_on_Si": 0.5, "share_of_its_oxygens_on_Hf": 0.5}}, "Si_O_Si_bridges": 41, "oxygens_on_one_Si": 14, "O_O_bonds": 0}, "structure_from_the_learned_potentials": {"cell_angstrom": [10.5, 10.5, 30.0], "elements": "O Si O O O O Si O O O Si O O O Si O O Si O Si O Si O O O Si O Si Si O Si Si O O O O Si O O O O O Si O O O O O Si Si Si Si O O O O O O O O Si O O Si Si Si O O Si O Si O O Hf O Hf Hf Hf Hf O Hf O Hf Hf O O Hf O Hf O Hf O Hf O O Hf O O O Hf O Hf O O O O O O O O O O Hf O O O O O O O O O O O Hf Hf Hf O Hf O O Hf O O O O Hf O Hf O Hf O O O O Ba Ba O O O O Ti O Ba O Ba O Ba O O Ba Ti", "tags": "010100001001101001000101011101000010001111011110110101011011111010010011112211221221121212112222111112212221122121222111122212211112121112222121111111111111111111", "positions_angstrom": [[2.121, 7.28, 5.449], [6.403, 8.543, 10.18], [10.264, 1.556, 8.184], [3.192, 9.917, 15.525], [2.691, 8.242, 7.939], [8.355, 8.876, 7.004], [4.831, 10.38, 6.333], [0.05, 10.174, 6.223], [2.047, 4.761, 14.127], [6.27, 8.581, 8.572], [0.687, 0.964, 6.96], [1.26, 9.354, 12.083], [9.676, 0.249, 11.637], [10.127, 7.461, 5.82], [1.721, 7.864, 11.714], [0.096, 8.623, 8.236], [5.405, 4.219, 6.599], [6.577, 5.652, 9.818], [1.073, 3.748, 7.789], [0.381, 2.865, 8.943], [3.674, 9.359, 5.754], [8.655, 4.662, 10.337], [3.021, 3.514, 5.926], [7.474, 10.342, 13.07], [0.8, 4.905, 5.465], [1.24, 6.114, 14.254], [7.422, 6.462, 13.86], [4.096, 0.358, 14.622], [0.868, 6.426, 6.033], [3.815, 2.976, 11.575], [1.425, 3.586, 6.214], [3.498, 0.993, 8.556], [4.831, 1.484, 5.859], [4.603, 10.494, 7.925], [8.115, 5.742, 9.203], [6.742, 6.724, 6.842], [9.913, 8.779, 6.774], [4.023, 2.496, 8.158], [3.366, 0.877, 10.143], [1.562, 2.742, 9.999], [0.246, 0.566, 14.016], [7.005, 4.266, 10.665], [6.857, 8.356, 7.086], [6.371, 6.99, 10.7], [3.316, 7.825, 12.015], [9.2, 5.33, 11.682], [7.719, 9.373, 10.636], [1.055, 6.288, 7.652], [6.144, 7.273, 14.579], [8.527, 9.677, 12.03], [1.317, 7.613, 8.542], [7.139, 0.641, 14.516], [0.813, 2.128, 5.811], [1.005, 6.8, 12.715], [2.126, 0.716, 7.703], [4.076, 10.312, 12.995], [3.732, 1.917, 14.597], [6.137, 9.443, 6.09], [9.89, 6.516, 18.583], [1.432, 7.432, 10.154], [4.495, 8.875, 12.383], [9.592, 3.539, 9.703], [10.041, 5.94, 14.511], [5.452, 5.758, 7.212], [0.587, 0.282, 12.507], [3.242, 7.932, 6.421], [4.287, 6.706, 6.606], [5.193, 9.299, 10.939], [4.372, 2.923, 6.614], [5.309, 5.519, 8.819], [2.623, 2.093, 11.037], [9.109, 8.286, 12.604], [4.56, 9.874, 20.882], [7.855, 5.67, 18.977], [2.558, 3.285, 22.53], [4.309, 4.699, 23.016], [5.949, 3.79, 20.31], [0.569, 0.378, 18.954], [4.308, 9.946, 23.029], [6.063, 5.811, 22.735], [6.23, 7.829, 20.447], [9.557, 3.281, 22.534], [0.808, 4.696, 23.016], [2.73, 6.068, 20.372], [2.526, 0.696, 19.805], [2.558, 0.559, 22.733], [9.182, 2.882, 20.56], [4.307, 8.572, 24.501], [9.877, 8.132, 20.221], [7.804, 3.324, 24.488], [2.614, 9.191, 20.303], [6.476, 0.031, 18.228], [9.559, 2.03, 24.118], [2.558, 8.533, 22.546], [4.305, 3.327, 24.486], [0.809, 9.944, 23.029], [7.876, 4.489, 20.951], [1.632, 7.142, 15.401], [9.181, 8.025, 16.398], [0.815, 4.62, 18.533], [9.467, 9.514, 18.789], [7.81, 4.697, 23.019], [0.808, 6.131, 24.546], [8.193, 7.102, 20.601], [4.309, 0.888, 24.546], [6.056, 3.286, 22.532], [6.056, 8.534, 22.546], [1.154, 4.568, 20.741], [4.713, 2.145, 20.154], [0.809, 0.887, 24.547], [0.811, 3.325, 24.486], [0.089, 1.32, 17.347], [2.559, 7.278, 24.125], [4.029, 4.508, 20.896], [7.814, 6.13, 24.549], [9.558, 0.554, 22.738], [6.06, 0.559, 22.735], [7.454, 1.987, 20.348], [0.254, 4.684, 16.657], [0.65, 9.767, 20.924], [8.079, 5.544, 16.892], [9.56, 5.809, 22.731], [9.557, 8.53, 22.544], [4.308, 6.132, 24.545], [6.094, 0.526, 20.055], [7.807, 9.944, 23.031], [6.059, 2.035, 24.116], [2.369, 5.9, 18.487], [2.629, 2.595, 20.349], [9.362, 3.961, 18.93], [1.815, 9.232, 18.472], [2.559, 2.035, 24.115], [1.248, 7.39, 20.562], [2.557, 5.811, 22.73], [0.403, 1.945, 20.307], [6.02, 5.881, 19.981], [7.642, 9.169, 17.18], [7.809, 0.885, 24.551], [9.56, 7.277, 24.125], [0.809, 8.572, 24.501], [6.06, 7.28, 24.127], [6.884, 7.797, 18.518], [7.804, 8.571, 24.502], [6.529, 8.26, 15.79], [5.57, 8.132, 13.296], [1.422, 2.562, 15.378], [8.196, 2.736, 16.765], [8.098, 0.204, 15.756], [6.699, 3.952, 18.52], [5.666, 0.172, 14.987], [7.096, 2.197, 14.114], [9.636, 6.283, 16.594], [4.018, 7.6, 20.07], [3.757, 7.683, 16.897], [5.03, 6.263, 15.086], [4.564, 4.184, 13.801], [7.404, 9.684, 20.865], [5.967, 1.616, 11.518], [2.196, 3.186, 18.552], [1.642, 1.44, 12.119], [0.657, 9.502, 15.846], [9.028, 6.533, 13.082]]}, "structure_after_r2SCAN": {"cell_angstrom": [10.5, 10.5, 30.0], "elements": "O Si O O O O Si O O O Si O O O Si O O Si O Si O Si O O O Si O Si Si O Si Si O O O O Si O O O O O Si O O O O O Si Si Si Si O O O O O O O O Si O O Si Si Si O O Si O Si O O Hf O Hf Hf Hf Hf O Hf O Hf Hf O O Hf O Hf O Hf O Hf O O Hf O O O Hf O Hf O O O O O O O O O O Hf O O O O O O O O O O O Hf Hf Hf O Hf O O Hf O O O O Hf O Hf O Hf O O O O Ba Ba O O O O Ti O Ba O Ba O Ba O O Ba Ti", "tags": "010100001001101001000101011101000010001111011110110101011011111010010011112211221221121212112222111112212221122121222111122212211112121112222121111111111111111111", "positions_angstrom": [[2.121, 7.28, 5.449], [6.418, 8.495, 10.173], [10.264, 1.556, 8.184], [3.217, 9.578, 15.467], [2.691, 8.242, 7.939], [8.355, 8.876, 7.004], [4.831, 10.38, 6.333], [0.05, 10.174, 6.223], [2.032, 4.512, 14.001], [6.27, 8.581, 8.572], [0.687, 0.964, 6.96], [1.294, 9.248, 12.054], [9.698, 0.133, 11.571], [10.127, 7.461, 5.82], [1.746, 7.754, 11.696], [0.096, 8.623, 8.236], [5.405, 4.219, 6.599], [6.577, 5.618, 9.812], [1.073, 3.748, 7.789], [0.381, 2.865, 8.943], [3.674, 9.359, 5.754], [8.65, 4.637, 10.306], [3.021, 3.514, 5.926], [7.496, 10.214, 13.039], [0.8, 4.905, 5.465], [1.269, 5.881, 14.194], [7.414, 6.3, 13.778], [4.076, 0.108, 14.625], [0.868, 6.426, 6.033], [3.804, 2.884, 11.628], [1.425, 3.586, 6.214], [3.498, 0.993, 8.556], [4.831, 1.484, 5.859], [4.603, 10.494, 7.925], [8.105, 5.718, 9.177], [6.742, 6.724, 6.842], [9.913, 8.779, 6.774], [4.023, 2.496, 8.158], [3.342, 0.851, 10.132], [1.554, 2.734, 10.014], [0.194, 0.374, 13.971], [7.007, 4.233, 10.644], [6.857, 8.356, 7.086], [6.376, 6.949, 10.691], [3.349, 7.708, 11.928], [9.234, 5.288, 11.634], [7.756, 9.274, 10.615], [1.055, 6.288, 7.652], [6.127, 7.106, 14.49], [8.561, 9.563, 12.011], [1.317, 7.613, 8.542], [7.126, 0.422, 14.52], [0.813, 2.128, 5.811], [1.06, 6.686, 12.707], [2.126, 0.716, 7.703], [4.042, 10.174, 12.968], [3.677, 1.655, 14.681], [6.137, 9.443, 6.09], [9.846, 6.202, 18.508], [1.417, 7.368, 10.135], [4.503, 8.762, 12.34], [9.572, 3.517, 9.66], [10.071, 5.737, 14.441], [5.452, 5.758, 7.212], [0.586, 0.157, 12.466], [3.242, 7.932, 6.421], [4.287, 6.706, 6.606], [5.206, 9.256, 10.92], [4.372, 2.923, 6.614], [5.309, 5.519, 8.819], [2.597, 2.045, 11.055], [9.159, 8.189, 12.606], [4.54, 9.473, 20.788], [7.8, 5.346, 18.892], [2.519, 2.866, 22.443], [4.27, 4.281, 22.929], [5.911, 3.44, 20.206], [0.538, 0.011, 18.861], [4.269, 9.528, 22.943], [6.024, 5.393, 22.649], [6.17, 7.48, 20.356], [9.518, 2.863, 22.447], [0.769, 4.278, 22.929], [2.68, 5.712, 20.311], [2.485, 0.335, 19.74], [2.519, 0.141, 22.647], [9.139, 2.53, 20.466], [4.268, 8.154, 24.414], [9.82, 7.77, 20.157], [7.765, 2.905, 24.402], [2.572, 8.83, 20.21], [6.423, -0.337, 18.181], [9.52, 1.612, 24.031], [2.518, 8.114, 22.459], [4.266, 2.909, 24.4], [0.77, 9.526, 22.943], [7.825, 4.117, 20.866], [1.699, 6.83, 15.388], [9.192, 7.735, 16.298], [0.786, 4.258, 18.458], [9.408, 9.155, 18.7], [7.771, 4.278, 22.933], [0.769, 5.712, 24.46], [8.141, 6.741, 20.522], [4.27, 0.47, 24.46], [6.016, 2.868, 22.445], [6.017, 8.116, 22.46], [1.126, 4.177, 20.647], [4.683, 1.781, 20.054], [0.77, 0.468, 24.461], [0.772, 2.907, 24.4], [0.091, 0.948, 17.246], [2.52, 6.859, 24.038], [3.986, 4.132, 20.805], [7.775, 5.712, 24.463], [9.519, 0.135, 22.652], [6.021, 0.141, 22.649], [7.429, 1.63, 20.232], [0.192, 4.36, 16.584], [0.607, 9.394, 20.832], [8.045, 5.253, 16.803], [9.521, 5.391, 22.645], [9.517, 8.112, 22.458], [4.269, 5.714, 24.458], [6.055, 0.173, 19.996], [7.768, 9.526, 22.945], [6.02, 1.616, 24.03], [2.317, 5.545, 18.428], [2.608, 2.239, 20.249], [9.323, 3.65, 18.861], [1.793, 8.871, 18.374], [2.52, 1.617, 24.029], [1.191, 7.018, 20.484], [2.518, 5.393, 22.644], [0.345, 1.589, 20.179], [5.974, 5.534, 19.91], [7.666, 8.87, 17.156], [7.77, 0.467, 24.464], [9.521, 6.859, 24.038], [0.77, 8.154, 24.414], [6.021, 6.862, 24.04], [6.857, 7.441, 18.422], [7.765, 8.153, 24.416], [6.543, 8.028, 15.729], [5.596, 8.021, 13.23], [1.344, 2.32, 15.304], [8.221, 2.495, 16.688], [8.08, -0.053, 15.742], [6.649, 3.628, 18.415], [5.655, -0.068, 14.934], [7.064, 1.996, 14.166], [9.612, 5.995, 16.552], [3.964, 7.229, 19.968], [3.793, 7.382, 16.915], [4.992, 6.101, 14.953], [4.566, 3.902, 13.942], [7.379, 9.316, 20.794], [5.94, 1.47, 11.576], [2.171, 2.833, 18.452], [1.611, 1.351, 12.107], [0.682, 9.189, 15.716], [9.044, 6.424, 13.076]]}, "run_times": ["melt and quench of 2 cells with the learned potential PET-MAD, 64 runs (162 atoms): 2,388 to 5,431 s each on 4 vCPUs (AMD EPYC, Intel Xeon).", "r²SCAN relaxation, 127 runs (162 atoms): 102 to 823 s each on 16 vCPUs (AMD EPYC, Intel Xeon).", "HSE06 single point, 4 runs (162 atoms): 502 to 1,070 s each on 16 vCPUs (AMD EPYC, Intel Xeon)."]}